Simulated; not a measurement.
{"formula": "Zr3Ni4Ge4", "space_group": "Immm", "property": "electron–phonon coupling and superconductivity", "method": {"name": "Harmonic phonons and their coupling to the electrons by linear response in r²SCAN, without spin–orbit coupling, and then the isotropic Eliashberg equations, with an assumed μ* of 0.13, the conventional value (arXiv:cond-mat/9604124), which we take at the phonons' root mean square energy", "program": "dft", "known_error": "In our tests on 39 superconductors it gave 0.3 to 5.5 times the measured transition temperature, and typically 1.3 times, on 20 its λ was typically 1.5 times the value inferred from experiment, and a few metals that hardly superconduct, or don't, got transitions of up to 12 K."}, "notes": ["The mesh of phonons stands for a supercell 12 Å wide. The electrons' smearing of 0.4 eV, with which the phonons were calculated, can hide a weak charge-density wave. For the sums over the Fermi surface, the phonons and their coupling were interpolated onto a much denser mesh.", "A transition temperature of zero means that none was found down to 0.1 K."], "caution": "Some of these results are doubtful; see the notes after them.", "structure": {"cell": {"a": 3.919, "b": 6.5, "c": 12.927}, "sites": [["Zr", "2a", 0, 0, 0], ["Zr", "4j", 0.5, 0, 0.3719], ["Ni", "8l", 0, 0.3009, 0.3226], ["Ge", "4h", 0, 0.1993, 0.5], ["Ge", "4i", 0, 0, 0.2133]], "relaxed_in": "r²SCAN", "starting_structure": "a calculated one from the Materials Cloud three-dimensional crystals database, as copied in the data set Massive Atomic Diversity"}, "values": {"electron_phonon_coupling_lambda": 0.21, "lambda_by_the_element_that_moves": {"Zr": 0.06, "Ni": 0.08, "Ge": 0.06}, "three_lowest_branches_share_of_lambda_percent": 17, "most_strongly_coupled_share_of_the_zone_that_gives_half_of_lambda_percent": 18, "superconducting_temperature_K": 0.0, "superconducting_temperature_at_other_mu_star_K": {"0.10": 0, "0.16": 0}, "superconducting_temperature_anisotropic_K": 0.0, "sommerfeld_coefficient_with_phonon_enhancement_mJ_per_K2_per_mol_of_formula_units": 9.5, "states_of_both_spins_at_fermi_level_per_eV_per_atom": 0.3, "plasma_energy_eV": 1.8, "root_mean_square_fermi_speed_1e6_m_per_s": 0.25, "coupling_weighted_logarithmic_mean_phonon_energy_meV": 17, "coupling_weighted_root_mean_square_phonon_energy_meV": 20, "lambda_times_mean_square_phonon_energy_meV2": 82, "phonon_energy_below_which_half_of_lambda_lies_meV": 19, "highest_phonon_energy_meV": 36}, "ground_state": {"method": "r²SCAN", "program": "dft", "energy_above_hull_meV_per_atom": 0, "magnetic_order": "none"}, "notes_on_the_results": {"notes": ["With an eighth of the points on the mesh for the Fermi surface, λ comes out within 1%. The full mesh's density of states is within 3% of the converged one. The phonons' own mesh wasn't refined. The phonons were calculated directly at none of the wavevectors that would double the primitive cell, so an instability there could be missed."]}, "run_times": {"this_property": ["r²SCAN single point, 2 runs (11 atoms): 7 s (72 k-points) and 24 s (512 k-points) on 4 vCPUs (AMD EPYC).", "r²SCAN relaxation (11 atoms, 240 k-points, 3 steps): 5 s on 16 vCPUs (AMD EPYC).", "r²SCAN DFPT electron–phonon coupling with its ground state, Boltzmann resistivity and Eliashberg equations (11 atoms, 243 k-points, 9-point q-mesh, 4,608-point fine k- and q-mesh): 35 min on 60 vCPUs (AMD EPYC).", "Together these used 35 vCPU-hours."]}}